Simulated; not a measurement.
{"formula": "K2MnU2Se6", "space_group": "C2/m", "property": "Bader charges", "method": {"name": "r²SCAN+rVV10, with Bader's analysis of the density", "program": "our DFT code", "known_error": "In our tests on over 100 crystals, our DFT code's and VASP's mean charges of an element differed by 0.01 e in the median, and by about 0.3 e at most, in perchlorates, where our DFT code's match a calculation with all the electrons."}, "notes": ["A Bader charge is not an oxidation state: in a salt it's usually smaller, and in an alloy it also counts how the atoms share the space.", "Our own script averages the atoms' charges, and gives any maximum of the density on a bond between two like atoms of a non-metal or metalloid to those atoms.", "Electrons between the atoms, as in an electride, count as an atom's unless the density has a maximum there.", "The values leave out spin–orbit coupling.", "The remaining notes are on the crystal's structure and ground state.", "A partly filled 5f shell has several states in r²SCAN, and a calculation can end in one that is up to 0.1 eV per atom above the lowest, with another gap and another ranking of the magnetic orders.", "The ground state's moments on uranium are the spins alone, without the orbital moments that spin–orbit coupling brings. The real moments on uranium, and their order, may be quite different, or they may vanish.", "r²SCAN puts the filled 5f levels of uranium too high and the empty ones too low, which can close a gap, and then makes its magnetic order unreliable.", "Without a U, r²SCAN+rVV10 can turn an insulating sulfide or selenide with moments into a metal, as r²SCAN did GaV₄S₈ in our tests, though most such metals had no gap in HSE06 either.", "r²SCAN+rVV10 can give a metal moments that are too large, or that the real one lacks, and can choose the wrong order."], "caution": "The crystal's structure or ground state is in some doubt; see the notes after the results.", "structure": {"cell": {"a": 7.065, "b": 12.218, "c": 8.044, "beta": 106.96}, "sites": [["K", "4g", 0, 0.1659, 0], ["Mn", "2c", 0, 0, 0.5], ["U", "4h", 0, 0.3337, 0.5], ["Se", "4i", 0.2582, 0, 0.3017], ["Se", "8j", 0.2316, 0.1646, 0.7019]], "relaxed_in": "r²SCAN+rVV10", "starting_structure": "a calculated one from the Alexandria database"}, "values": {"mean_charges_e": {"K": 0.81, "Mn": 1.21, "U": 1.96, "Se": -1.12}, "mean_basin_volumes_Å3": {"K": 22.2, "Mn": 13.3, "U": 20.7, "Se": 37.4}}, "ground_state": {"method": "r²SCAN+rVV10", "program": "our DFT code", "energy_above_hull_meV_per_atom": 31, "magnetic_order": "ferromagnetic", "kind_of_order_is_decided_in_this_method": false}, "notes_on_the_results": {"notes": ["The basins leave out 2% of the cell, where the density is under 0.001 electrons per bohr³.", "The remaining notes are on the crystal's structure and ground state.", "The magnetic order is undecided, since the lowest states are too close to rank with confidence."]}, "run_times": {"this_property": ["Our DFT code, r²SCAN+rVV10 single point with Bader charges (11 atoms, 288 k-points, spin-polarised): 80 s on 16 vCPUs (AMD EPYC)."]}}